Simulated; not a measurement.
{"series": "Dopants on 3.12% of the Mg sites of MgZnO₂ (6.6×10²⁰ cm⁻³)", "what_changes": "the dopant", "about": "These values are gathered from the members' own records, and the series may have further members that aren't given here. A pair of members is compared in the methods that have both. The methods disagree on it if two put it in opposite orders, each by more than any stated margin, and it's otherwise too close to tell if one is within that margin. Signs are counted likewise. A percentage is null where the mean size is within the margin. Agreement between methods doesn't show that they're right.", "quantities": [{"quantity": "free electrons for each dopant, with holes negative", "methods_and_checks": ["Plane-wave PAW calculations in VASP 6.6.1 (our patched build) of ordered supercells with the undoped lattice, on r²SCAN's structures (with rVV10 in a layered host), with no spin–orbit coupling. Our own script unfolds their bands onto the host's."], "members": [{"member": "Al", "r²SCAN": 1.0, "TASK": 1.0, "LAK": 1.0}, {"member": "Si", "note": "In r²SCAN, TASK and LAK its effect on the Fermi level is uncertain.", "r²SCAN": 2.0, "TASK": 2.0, "LAK": 2.0}, {"member": "Ga", "r²SCAN": 1.0, "TASK": 1.0, "LAK": 1.0}, {"member": "Ge", "note": "In r²SCAN, TASK and LAK other states lie between the host's edges, so the cell's own gap is narrower.", "r²SCAN": 0.0, "TASK": 0.0, "LAK": 0.0}, {"member": "Zr", "r²SCAN": 2.0, "TASK": 2.0, "LAK": 2.0}, {"member": "Nb", "note": "In r²SCAN, TASK and LAK it has a moment.", "r²SCAN": 1.0, "TASK": 1.0, "LAK": 1.0}, {"member": "Mo", "note": "It lowers its site's symmetry to the point group 1. Another site or form lies close, and the other methods might prefer it. In r²SCAN, TASK and LAK it has a moment. In TASK its own states pin the Fermi level, so its carriers are a rough estimate, which is very sensitive to its bonds and the k-mesh. In TASK it mixes so much with the band that its mass is rough.", "r²SCAN": 1.0, "TASK": 0.57, "LAK": 1.0}, {"member": "In", "note": "In TASK it mixes so much with the band that its mass is rough.", "r²SCAN": 1.0, "TASK": 1.0, "LAK": 1.0}, {"member": "Sn", "note": "In r²SCAN and LAK a band edge isn't well defined. In TASK other states lie between the host's edges, so the cell's own gap is narrower.", "r²SCAN": 0.0, "TASK": 0.0, "LAK": 0.0}, {"member": "Sb", "note": "In TASK it mixes so much with the band that its mass is rough.", "r²SCAN": 1.0, "TASK": 1.0, "LAK": 1.0}, {"member": "Ce", "note": "In r²SCAN, TASK and LAK it has a moment.", "r²SCAN": 1.0, "TASK": 1.0, "LAK": 1.0}, {"member": "Hf", "note": "In r²SCAN, TASK and LAK its effect on the Fermi level is uncertain.", "r²SCAN": 2.0, "TASK": 2.0, "LAK": 2.0}, {"member": "W", "note": "Another site or form lies close, and the other methods might prefer it. In r²SCAN, TASK and LAK it has a moment.", "r²SCAN": 1.0, "TASK": 1.0, "LAK": 1.0}], "agreement": {"margin": 0.15, "all methods": {"on_each_member's_sign": {"agree": 11, "disagree": 0, "too_close_to_tell": 2}, "on_each_pair's_order": {"agree": 46, "disagree": 0, "too_close_to_tell": 32}}, "TASK against r²SCAN": {"on_each_member's_sign": {"agree": 11, "disagree": 0, "too_close_to_tell": 2}, "on_each_pair's_order": {"agree": 46, "disagree": 0, "too_close_to_tell": 32}, "mean_difference": -0.0331, "mean_absolute_difference_as_percent_of_the_mean_size": 3.1, "mean_absolute_difference_in_changes_between_members_as_percent_of_their_mean_size": 9.9}, "LAK against r²SCAN": {"on_each_member's_sign": {"agree": 11, "disagree": 0, "too_close_to_tell": 2}, "on_each_pair's_order": {"agree": 46, "disagree": 0, "too_close_to_tell": 32}, "mean_difference": 0.0, "mean_absolute_difference_as_percent_of_the_mean_size": 0.0, "mean_absolute_difference_in_changes_between_members_as_percent_of_their_mean_size": 0.0}}}, {"quantity": "the change in the gap between the host's band edges, at the undoped lattice, in eV", "methods_and_checks": ["Plane-wave PAW calculations in VASP 6.6.1 (our patched build) of ordered supercells with the undoped lattice, on r²SCAN's structures (with rVV10 in a layered host), with no spin–orbit coupling. Our own script unfolds their bands onto the host's. None of these functionals has the carriers' dynamical screening, which narrows a real doped crystal's gap, and only the hybrid has part of their exchange. The gap's narrowing by carriers missed our check: for Si in β-Ga₂O₃ and Zn in GaAs, HSE06 gave only about 12% of that inferred from measurements, and the meta-GGAs about 5%. For 11 isovalent dopants in tetrahedral hosts and In₂O₃, HSE06's change of gap, with the lattice free, always had the measured sign, and a median error of 0.02 eV, or 18% (15 to 34% in the meta-GGAs). It missed our check on the differences between one host's dopants. The array's shape matters. For 147 dopants in two shapes of cell, scaled to one concentration, r²SCAN's change of gap differed by a median of 0.012 eV (28% of it), and for one in ten by over 0.04 eV, or more than its own size. The edges are the host's own, at Γ and at Γ, and each is the mean of any states that the dopant splits, at one k-point of the cell. Its own states, a split-off one or another valley may lie further into the gap."], "members": [{"member": "Al", "r²SCAN": -0.044, "TASK": -0.082, "LAK": -0.036}, {"member": "Si", "note": "In r²SCAN, TASK and LAK its effect on the Fermi level is uncertain.", "r²SCAN": -0.11, "TASK": -0.182, "LAK": -0.103}, {"member": "Ga", "r²SCAN": -0.083, "TASK": -0.136, "LAK": -0.076}, {"member": "Ge", "note": "In r²SCAN, TASK and LAK other states lie between the host's edges, so the cell's own gap is narrower.", "r²SCAN": 0.246, "TASK": 0.177, "LAK": 0.237}, {"member": "Zr", "r²SCAN": -0.067, "TASK": -0.143, "LAK": -0.056}, {"member": "Nb", "note": "In r²SCAN, TASK and LAK it has a moment.", "r²SCAN": -0.026, "TASK": -0.076, "LAK": -0.016}, {"member": "Mo", "note": "It lowers its site's symmetry to the point group 1. Another site or form lies close, and the other methods might prefer it. In r²SCAN, TASK and LAK it has a moment. In TASK its own states pin the Fermi level, so its carriers are a rough estimate, which is very sensitive to its bonds and the k-mesh. In TASK it mixes so much with the band that its mass is rough.", "r²SCAN": -0.087, "TASK": -0.009, "LAK": 0.012}, {"member": "In", "note": "In TASK it mixes so much with the band that its mass is rough.", "r²SCAN": -0.162, "TASK": -0.252, "LAK": -0.156}, {"member": "Sn", "note": "In r²SCAN and LAK a band edge isn't well defined. In TASK other states lie between the host's edges, so the cell's own gap is narrower.", "TASK": 0.2}, {"member": "Sb", "note": "In TASK it mixes so much with the band that its mass is rough.", "r²SCAN": 0.148, "TASK": 0.073, "LAK": 0.15}, {"member": "Ce", "note": "In r²SCAN, TASK and LAK it has a moment.", "r²SCAN": -0.007, "TASK": -0.055, "LAK": 0.004}, {"member": "Hf", "note": "In r²SCAN, TASK and LAK its effect on the Fermi level is uncertain.", "r²SCAN": -0.081, "TASK": -0.157, "LAK": -0.071}, {"member": "W", "note": "Another site or form lies close, and the other methods might prefer it. In r²SCAN, TASK and LAK it has a moment.", "r²SCAN": 0.13, "TASK": -0.018, "LAK": 0.093}], "agreement": {"margin": 0.01, "all methods": {"on_each_member's_sign": {"agree": 9, "disagree": 2, "too_close_to_tell": 1}, "on_each_pair's_order": {"agree": 56, "disagree": 4, "too_close_to_tell": 6}}, "r²SCAN against TASK": {"on_each_member's_sign": {"agree": 9, "disagree": 1, "too_close_to_tell": 2}, "on_each_pair's_order": {"agree": 56, "disagree": 4, "too_close_to_tell": 6}, "mean_difference": 0.0597, "mean_absolute_difference_as_percent_of_the_mean_size": 64.2, "mean_absolute_difference_in_changes_between_members_as_percent_of_their_mean_size": 37.5}, "LAK against TASK": {"on_each_member's_sign": {"agree": 9, "disagree": 1, "too_close_to_tell": 2}, "on_each_pair's_order": {"agree": 61, "disagree": 0, "too_close_to_tell": 5}, "mean_difference": 0.0702, "mean_absolute_difference_as_percent_of_the_mean_size": 61.9, "mean_absolute_difference_in_changes_between_members_as_percent_of_their_mean_size": 20.6}}}, {"quantity": "the change in the gap once the lattice is free, in eV", "methods_and_checks": ["Plane-wave PAW calculations in VASP 6.6.1 (our patched build) of ordered supercells with the undoped lattice, on r²SCAN's structures (with rVV10 in a layered host), with no spin–orbit coupling. Our own script unfolds their bands onto the host's. None of these functionals has the carriers' dynamical screening, which narrows a real doped crystal's gap, and only the hybrid has part of their exchange. The gap's narrowing by carriers missed our check: for Si in β-Ga₂O₃ and Zn in GaAs, HSE06 gave only about 12% of that inferred from measurements, and the meta-GGAs about 5%. For 11 isovalent dopants in tetrahedral hosts and In₂O₃, HSE06's change of gap, with the lattice free, always had the measured sign, and a median error of 0.02 eV, or 18% (15 to 34% in the meta-GGAs). It missed our check on the differences between one host's dopants. The array's shape matters. For 147 dopants in two shapes of cell, scaled to one concentration, r²SCAN's change of gap differed by a median of 0.012 eV (28% of it), and for one in ten by over 0.04 eV, or more than its own size. The edges are the host's own, at Γ and at Γ, and each is the mean of any states that the dopant splits, at one k-point of the cell. Its own states, a split-off one or another valley may lie further into the gap. To that is added the undoped host's change of gap, in r²SCAN, under the strain that would free the doped cell."], "members": [{"member": "Al", "r²SCAN": -0.047, "TASK": -0.085, "LAK": -0.039}, {"member": "Si", "note": "In r²SCAN, TASK and LAK its effect on the Fermi level is uncertain.", "r²SCAN": -0.126, "TASK": -0.198, "LAK": -0.118}, {"member": "Ga", "r²SCAN": -0.093, "TASK": -0.146, "LAK": -0.086}, {"member": "Ge", "note": "In r²SCAN, TASK and LAK other states lie between the host's edges, so the cell's own gap is narrower.", "r²SCAN": 0.228, "TASK": 0.159, "LAK": 0.219}, {"member": "Zr", "r²SCAN": -0.099, "TASK": -0.174, "LAK": -0.087}, {"member": "Nb", "note": "In r²SCAN, TASK and LAK it has a moment.", "r²SCAN": -0.038, "TASK": -0.088, "LAK": -0.028}, {"member": "Mo", "note": "It lowers its site's symmetry to the point group 1. Another site or form lies close, and the other methods might prefer it. In r²SCAN, TASK and LAK it has a moment. In TASK its own states pin the Fermi level, so its carriers are a rough estimate, which is very sensitive to its bonds and the k-mesh. In TASK it mixes so much with the band that its mass is rough.", "r²SCAN": -0.087, "TASK": -0.01, "LAK": 0.011}, {"member": "In", "note": "In TASK it mixes so much with the band that its mass is rough.", "r²SCAN": -0.186, "TASK": -0.276, "LAK": -0.18}, {"member": "Sn", "note": "In r²SCAN and LAK a band edge isn't well defined. In TASK other states lie between the host's edges, so the cell's own gap is narrower.", "TASK": 0.173}, {"member": "Sb", "note": "In TASK it mixes so much with the band that its mass is rough.", "r²SCAN": 0.113, "TASK": 0.038, "LAK": 0.114}, {"member": "Ce", "note": "In r²SCAN, TASK and LAK it has a moment.", "r²SCAN": -0.041, "TASK": -0.09, "LAK": -0.031}, {"member": "Hf", "note": "In r²SCAN, TASK and LAK its effect on the Fermi level is uncertain.", "r²SCAN": -0.112, "TASK": -0.188, "LAK": -0.101}, {"member": "W", "note": "Another site or form lies close, and the other methods might prefer it. In r²SCAN, TASK and LAK it has a moment.", "r²SCAN": 0.104, "TASK": -0.043, "LAK": 0.068}], "agreement": {"margin": 0.01, "all methods": {"on_each_member's_sign": {"agree": 10, "disagree": 2}, "on_each_pair's_order": {"agree": 55, "disagree": 4, "too_close_to_tell": 7}}, "r²SCAN against TASK": {"on_each_member's_sign": {"agree": 10, "disagree": 1, "too_close_to_tell": 1}, "on_each_pair's_order": {"agree": 55, "disagree": 4, "too_close_to_tell": 7}, "mean_difference": 0.0597, "mean_absolute_difference_as_percent_of_the_mean_size": 58.3, "mean_absolute_difference_in_changes_between_members_as_percent_of_their_mean_size": 36.9}, "LAK against TASK": {"on_each_member's_sign": {"agree": 10, "disagree": 1, "too_close_to_tell": 1}, "on_each_pair's_order": {"agree": 60, "disagree": 1, "too_close_to_tell": 5}, "mean_difference": 0.0703, "mean_absolute_difference_as_percent_of_the_mean_size": 56.4, "mean_absolute_difference_in_changes_between_members_as_percent_of_their_mean_size": 20.5}}}, {"quantity": "the Fermi level's depth into the conduction band, in eV", "methods_and_checks": ["Plane-wave PAW calculations in VASP 6.6.1 (our patched build) of ordered supercells with the undoped lattice, on r²SCAN's structures (with rVV10 in a layered host), with no spin–orbit coupling. Our own script unfolds their bands onto the host's. The rise of the absorption edge, or of the Fermi level over the valence edge, missed our check: for 10 donors in oxides and GaN, HSE06's was always above the measured one, by a median of 0.24 eV, or 82%, and the meta-GGAs' by 0.23 to 0.29 eV. It had the right order in 39 of the 41 pairs of one lab's samples that differ by over 0.05 eV. Between two shapes of cell, for 120 donors and acceptors in r²SCAN, the dopant's effect on the Fermi level differed by a median of 0.006 eV (2% of its depth), and for one in ten by over 0.04 eV (9%). Its effect on the mass differed by under 4% of the mass for nine in ten."], "members": [{"member": "Al", "r²SCAN": 0.748, "TASK": 0.684, "LAK": 0.735}, {"member": "Si", "note": "In r²SCAN, TASK and LAK its effect on the Fermi level is uncertain.", "r²SCAN": 1.099, "TASK": 1.036, "LAK": 1.086}, {"member": "Ga", "r²SCAN": 0.741, "TASK": 0.668, "LAK": 0.729}, {"member": "Zr", "r²SCAN": 1.09, "TASK": 1.028, "LAK": 1.076}, {"member": "Nb", "note": "In r²SCAN, TASK and LAK it has a moment.", "r²SCAN": 0.745, "TASK": 0.679, "LAK": 0.732}, {"member": "Mo", "note": "It lowers its site's symmetry to the point group 1. Another site or form lies close, and the other methods might prefer it. In r²SCAN, TASK and LAK it has a moment. In TASK its own states pin the Fermi level, so its carriers are a rough estimate, which is very sensitive to its bonds and the k-mesh. In TASK it mixes so much with the band that its mass is rough.", "r²SCAN": 0.803, "TASK": 0.454, "LAK": 0.698}, {"member": "In", "note": "In TASK it mixes so much with the band that its mass is rough.", "r²SCAN": 0.675, "TASK": 0.557, "LAK": 0.663}, {"member": "Sb", "note": "In TASK it mixes so much with the band that its mass is rough.", "r²SCAN": 0.6, "TASK": 0.498, "LAK": 0.593}, {"member": "Ce", "note": "In r²SCAN, TASK and LAK it has a moment.", "r²SCAN": 0.735, "TASK": 0.656, "LAK": 0.72}, {"member": "Hf", "note": "In r²SCAN, TASK and LAK its effect on the Fermi level is uncertain.", "r²SCAN": 1.096, "TASK": 1.036, "LAK": 1.083}, {"member": "W", "note": "Another site or form lies close, and the other methods might prefer it. In r²SCAN, TASK and LAK it has a moment.", "r²SCAN": 0.62, "TASK": 0.607, "LAK": 0.641}], "agreement": {"margin": 0.03, "all methods": {"on_each_member's_sign": {"agree": 11, "disagree": 0}, "on_each_pair's_order": {"agree": 37, "disagree": 8, "too_close_to_tell": 10}}, "TASK against r²SCAN": {"on_each_member's_sign": {"agree": 11, "disagree": 0}, "on_each_pair's_order": {"agree": 37, "disagree": 8, "too_close_to_tell": 10}, "mean_difference": -0.0954, "mean_absolute_difference_as_percent_of_the_mean_size": 11.7, "mean_absolute_difference_in_changes_between_members_as_percent_of_their_mean_size": 35.8}, "LAK against r²SCAN": {"on_each_member's_sign": {"agree": 11, "disagree": 0}, "on_each_pair's_order": {"agree": 40, "disagree": 3, "too_close_to_tell": 12}, "mean_difference": -0.0178, "mean_absolute_difference_as_percent_of_the_mean_size": 2.7, "mean_absolute_difference_in_changes_between_members_as_percent_of_their_mean_size": 11.6}}}, {"quantity": "the electrons' optical mass, in free electron masses", "methods_and_checks": ["Plane-wave PAW calculations in VASP 6.6.1 (our patched build) of ordered supercells with the undoped lattice, on r²SCAN's structures (with rVV10 in a layered host), with no spin–orbit coupling. Our own script unfolds their bands onto the host's. The masses missed our check against measured plasma energies: for 10 pairs of host and dopant, HSE06's median error was 32%, and the meta-GGAs' 19 to 34%. In HSE06, Mo in In₂O₃ got no mass, and counts as a miss. P in Ge was within 1%, Sn in In₂O₃ about 10% too light, C in GaAs 45% too heavy, and Nb in SrTiO₃ 65% too light. Two labs' masses for Al in ZnO themselves differ by a factor of 1.8. Between two shapes of cell, for 120 donors and acceptors in r²SCAN, the dopant's effect on the Fermi level differed by a median of 0.006 eV (2% of its depth), and for one in ten by over 0.04 eV (9%). Its effect on the mass differed by under 4% of the mass for nine in ten."], "members": [{"member": "Al", "r²SCAN": 0.439, "TASK": 0.458, "LAK": 0.442}, {"member": "Si", "note": "In r²SCAN, TASK and LAK its effect on the Fermi level is uncertain.", "r²SCAN": 0.505, "TASK": 0.51, "LAK": 0.505}, {"member": "Ga", "r²SCAN": 0.441, "TASK": 0.462, "LAK": 0.443}, {"member": "Zr", "r²SCAN": 0.507, "TASK": 0.512, "LAK": 0.507}, {"member": "Nb", "note": "In r²SCAN, TASK and LAK it has a moment.", "r²SCAN": 0.442, "TASK": 0.463, "LAK": 0.445}, {"member": "Mo", "note": "It lowers its site's symmetry to the point group 1. Another site or form lies close, and the other methods might prefer it. In r²SCAN, TASK and LAK it has a moment. In TASK its own states pin the Fermi level, so its carriers are a rough estimate, which is very sensitive to its bonds and the k-mesh. In TASK it mixes so much with the band that its mass is rough.", "r²SCAN": 0.46, "TASK": 0.491, "LAK": 0.459}, {"member": "In", "note": "In TASK it mixes so much with the band that its mass is rough.", "r²SCAN": 0.469, "TASK": 0.517, "LAK": 0.471}, {"member": "Sb", "note": "In TASK it mixes so much with the band that its mass is rough.", "r²SCAN": 0.514, "TASK": 0.645, "LAK": 0.515}, {"member": "Ce", "note": "In r²SCAN, TASK and LAK it has a moment.", "r²SCAN": 0.455, "TASK": 0.498, "LAK": 0.458}, {"member": "Hf", "note": "In r²SCAN, TASK and LAK its effect on the Fermi level is uncertain.", "r²SCAN": 0.504, "TASK": 0.509, "LAK": 0.504}, {"member": "W", "note": "Another site or form lies close, and the other methods might prefer it. In r²SCAN, TASK and LAK it has a moment.", "r²SCAN": 0.481, "TASK": 0.504, "LAK": 0.475}], "agreement": {"margin": 0.04, "all methods": {"on_each_member's_sign": {"agree": 11, "disagree": 0}, "on_each_pair's_order": {"agree": 15, "disagree": 0, "too_close_to_tell": 40}}, "TASK against r²SCAN": {"on_each_member's_sign": {"agree": 11, "disagree": 0}, "on_each_pair's_order": {"agree": 16, "disagree": 0, "too_close_to_tell": 39}, "mean_difference": 0.032, "mean_absolute_difference_as_percent_of_the_mean_size": 6.7, "mean_absolute_difference_in_changes_between_members_as_percent_of_their_mean_size": null}, "LAK against r²SCAN": {"on_each_member's_sign": {"agree": 11, "disagree": 0}, "on_each_pair's_order": {"agree": 21, "disagree": 0, "too_close_to_tell": 34}, "mean_difference": 0.000636, "mean_absolute_difference_as_percent_of_the_mean_size": 0.4, "mean_absolute_difference_in_changes_between_members_as_percent_of_their_mean_size": null}}}, {"quantity": "the electrons' optical mass over that of the undoped host's rigid bands with as many, less one, in %", "methods_and_checks": ["Plane-wave PAW calculations in VASP 6.6.1 (our patched build) of ordered supercells with the undoped lattice, on r²SCAN's structures (with rVV10 in a layered host), with no spin–orbit coupling. Our own script unfolds their bands onto the host's. Between two shapes of cell, for 120 donors and acceptors in r²SCAN, the dopant's effect on the Fermi level differed by a median of 0.006 eV (2% of its depth), and for one in ten by over 0.04 eV (9%). Its effect on the mass differed by under 4% of the mass for nine in ten."], "members": [{"member": "Al", "r²SCAN": 0.0, "TASK": 0.0, "LAK": 0.0}, {"member": "Si", "note": "In r²SCAN, TASK and LAK its effect on the Fermi level is uncertain.", "r²SCAN": 0.0, "TASK": -1.0, "LAK": 0.0}, {"member": "Ga", "r²SCAN": 1.0, "TASK": 1.0, "LAK": 1.0}, {"member": "Zr", "r²SCAN": 0.0, "TASK": 0.0, "LAK": 0.0}, {"member": "Nb", "note": "In r²SCAN, TASK and LAK it has a moment.", "r²SCAN": 1.0, "TASK": 1.0, "LAK": 1.0}, {"member": "Mo", "note": "It lowers its site's symmetry to the point group 1. Another site or form lies close, and the other methods might prefer it. In r²SCAN, TASK and LAK it has a moment. In TASK its own states pin the Fermi level, so its carriers are a rough estimate, which is very sensitive to its bonds and the k-mesh. In TASK it mixes so much with the band that its mass is rough.", "r²SCAN": 5.0, "TASK": 15.0, "LAK": 4.0}, {"member": "In", "note": "In TASK it mixes so much with the band that its mass is rough.", "r²SCAN": 7.0, "TASK": 13.0, "LAK": 7.0}, {"member": "Sb", "note": "In TASK it mixes so much with the band that its mass is rough.", "r²SCAN": 17.0, "TASK": 41.0, "LAK": 17.0}, {"member": "Ce", "note": "In r²SCAN, TASK and LAK it has a moment.", "r²SCAN": 4.0, "TASK": 9.0, "LAK": 4.0}, {"member": "Hf", "note": "In r²SCAN, TASK and LAK its effect on the Fermi level is uncertain.", "r²SCAN": 0.0, "TASK": -1.0, "LAK": 0.0}, {"member": "W", "note": "Another site or form lies close, and the other methods might prefer it. In r²SCAN, TASK and LAK it has a moment.", "r²SCAN": 10.0, "TASK": 10.0, "LAK": 8.0}], "agreement": {"margin": 8.0, "all methods": {"on_each_member's_sign": {"agree": 1, "disagree": 0, "too_close_to_tell": 10}, "on_each_pair's_order": {"agree": 9, "disagree": 0, "too_close_to_tell": 46}}, "TASK against r²SCAN": {"on_each_member's_sign": {"agree": 2, "disagree": 0, "too_close_to_tell": 9}, "on_each_pair's_order": {"agree": 15, "disagree": 0, "too_close_to_tell": 40}, "mean_difference": 3.91, "mean_absolute_difference_as_percent_of_the_mean_size": null, "mean_absolute_difference_in_changes_between_members_as_percent_of_their_mean_size": null}, "LAK against r²SCAN": {"on_each_member's_sign": {"agree": 1, "disagree": 0, "too_close_to_tell": 10}, "on_each_pair's_order": {"agree": 9, "disagree": 0, "too_close_to_tell": 46}, "mean_difference": -0.273, "mean_absolute_difference_as_percent_of_the_mean_size": null, "mean_absolute_difference_in_changes_between_members_as_percent_of_their_mean_size": null}}}, {"quantity": "the rise of the vertical absorption edge with electrons, at the undoped lattice, in eV", "methods_and_checks": ["Plane-wave PAW calculations in VASP 6.6.1 (our patched build) of ordered supercells with the undoped lattice, on r²SCAN's structures (with rVV10 in a layered host), with no spin–orbit coupling. Our own script unfolds their bands onto the host's. None of these functionals has the carriers' dynamical screening, which narrows a real doped crystal's gap, and only the hybrid has part of their exchange. The rise of the absorption edge, or of the Fermi level over the valence edge, missed our check: for 10 donors in oxides and GaN, HSE06's was always above the measured one, by a median of 0.24 eV, or 82%, and the meta-GGAs' by 0.23 to 0.29 eV. It had the right order in 39 of the 41 pairs of one lab's samples that differ by over 0.05 eV."], "members": [{"member": "Al", "r²SCAN": 0.71, "TASK": 0.606, "LAK": 0.702}, {"member": "Si", "note": "In r²SCAN, TASK and LAK its effect on the Fermi level is uncertain.", "r²SCAN": 1.0, "TASK": 0.862, "LAK": 0.991}, {"member": "Ga", "r²SCAN": 0.664, "TASK": 0.536, "LAK": 0.656}, {"member": "Zr", "r²SCAN": 1.033, "TASK": 0.893, "LAK": 1.028}, {"member": "Nb", "note": "In r²SCAN, TASK and LAK it has a moment.", "r²SCAN": 0.722, "TASK": 0.606, "LAK": 0.718}, {"member": "Mo", "note": "It lowers its site's symmetry to the point group 1. Another site or form lies close, and the other methods might prefer it. In r²SCAN, TASK and LAK it has a moment. In TASK its own states pin the Fermi level, so its carriers are a rough estimate, which is very sensitive to its bonds and the k-mesh. In TASK it mixes so much with the band that its mass is rough.", "r²SCAN": 0.719, "TASK": 0.443, "LAK": 0.711}, {"member": "In", "note": "In TASK it mixes so much with the band that its mass is rough.", "r²SCAN": 0.518, "TASK": 0.309, "LAK": 0.51}, {"member": "Sb", "note": "In TASK it mixes so much with the band that its mass is rough.", "r²SCAN": 0.754, "TASK": 0.576, "LAK": 0.746}, {"member": "Ce", "note": "In r²SCAN, TASK and LAK it has a moment.", "r²SCAN": 0.733, "TASK": 0.605, "LAK": 0.727}, {"member": "Hf", "note": "In r²SCAN, TASK and LAK its effect on the Fermi level is uncertain.", "r²SCAN": 1.025, "TASK": 0.887, "LAK": 1.02}, {"member": "W", "note": "Another site or form lies close, and the other methods might prefer it. In r²SCAN, TASK and LAK it has a moment.", "r²SCAN": 0.754, "TASK": 0.592, "LAK": 0.736}], "agreement": {"margin": 0.03, "all methods": {"on_each_member's_sign": {"agree": 11, "disagree": 0}, "on_each_pair's_order": {"agree": 38, "disagree": 1, "too_close_to_tell": 16}}, "TASK against r²SCAN": {"on_each_member's_sign": {"agree": 11, "disagree": 0}, "on_each_pair's_order": {"agree": 39, "disagree": 1, "too_close_to_tell": 15}, "mean_difference": -0.156, "mean_absolute_difference_as_percent_of_the_mean_size": 19.9, "mean_absolute_difference_in_changes_between_members_as_percent_of_their_mean_size": 29.1}, "LAK against r²SCAN": {"on_each_member's_sign": {"agree": 11, "disagree": 0}, "on_each_pair's_order": {"agree": 41, "disagree": 0, "too_close_to_tell": 14}, "mean_difference": -0.00791, "mean_absolute_difference_as_percent_of_the_mean_size": 1.0, "mean_absolute_difference_in_changes_between_members_as_percent_of_their_mean_size": 2.0}}}, {"quantity": "the lattice's mean linear strain over the dopants' density, in Å³", "methods_and_checks": ["r²SCAN in VASP 6.6.1 (our patched build): the stress of an ordered supercell, relaxed at the undoped lattice, over the host's stiffness. Against measured lattices, for 17 dopants in Si, Ge, diamond, GaAs, GaSb and two oxides, the median error in the strain over the dopants' density was 0.25 Å³, or 9%, with every sign right, which passed our check. In those oxides, Nb's in SrTiO₃ was 1% too large, and Sn's in In₂O₃ 37% too small. It has no layered host."], "members": [{"member": "Al", "r²SCAN": 0.23}, {"member": "Si", "note": "In r²SCAN, TASK and LAK its effect on the Fermi level is uncertain.", "r²SCAN": 1.84}, {"member": "Ga", "r²SCAN": 1.3}, {"member": "Ge", "note": "In r²SCAN, TASK and LAK other states lie between the host's edges, so the cell's own gap is narrower.", "r²SCAN": 1.69}, {"member": "Zr", "r²SCAN": 5.66}, {"member": "Nb", "note": "In r²SCAN, TASK and LAK it has a moment.", "r²SCAN": 3.16}, {"member": "Mo", "note": "It lowers its site's symmetry to the point group 1. Another site or form lies close, and the other methods might prefer it. In r²SCAN, TASK and LAK it has a moment. In TASK its own states pin the Fermi level, so its carriers are a rough estimate, which is very sensitive to its bonds and the k-mesh. In TASK it mixes so much with the band that its mass is rough.", "r²SCAN": 2.56}, {"member": "In", "note": "In TASK it mixes so much with the band that its mass is rough.", "r²SCAN": 3.75}, {"member": "Sn", "note": "In r²SCAN and LAK a band edge isn't well defined. In TASK other states lie between the host's edges, so the cell's own gap is narrower.", "r²SCAN": 3.57}, {"member": "Sb", "note": "In TASK it mixes so much with the band that its mass is rough.", "r²SCAN": 4.76}, {"member": "Ce", "note": "In r²SCAN, TASK and LAK it has a moment.", "r²SCAN": 6.14}, {"member": "Hf", "note": "In r²SCAN, TASK and LAK its effect on the Fermi level is uncertain.", "r²SCAN": 5.37}, {"member": "W", "note": "Another site or form lies close, and the other methods might prefer it. In r²SCAN, TASK and LAK it has a moment.", "r²SCAN": 3.83}]}, {"quantity": "the scattering potential for electrons, in eV Å³", "methods_and_checks": ["Plane-wave PAW calculations in VASP 6.6.1 (our patched build) of ordered supercells with the undoped lattice, on r²SCAN's structures (with rVV10 in a layered host), with no spin–orbit coupling. Our own script unfolds their bands onto the host's. The array folds host states near the conduction edge onto each other, and the dopant's self-consistent potential mixes them. The scattering potential is the root-mean-square matrix element between those that first become nearly level, about 0.78 eV from the edge and 0.56 Å⁻¹ apart, times the cell's volume. Where a second band is nearly level at the same wavevector, the mean includes the element with it too, which may be zero by symmetry. In the Born approximation the rate of scattering between them goes as its square. It isn't a mobility, and says nothing of scattering between other states. It's left out where the dopant mixes them strongly with further levels. It hasn't been checked against measurements."], "members": [{"member": "Al", "r²SCAN": 56.0, "TASK": 70.0, "LAK": 57.0}, {"member": "Si", "note": "In r²SCAN, TASK and LAK its effect on the Fermi level is uncertain.", "r²SCAN": 110.0, "TASK": 130.0, "LAK": 110.0}, {"member": "Ga", "r²SCAN": 110.0, "TASK": 150.0, "LAK": 110.0}, {"member": "Ge", "note": "In r²SCAN, TASK and LAK other states lie between the host's edges, so the cell's own gap is narrower.", "r²SCAN": 220.0, "TASK": 210.0, "LAK": 220.0}, {"member": "Zr", "r²SCAN": 89.0, "TASK": 110.0, "LAK": 91.0}, {"member": "Nb", "note": "In r²SCAN, TASK and LAK it has a moment.", "r²SCAN": 65.0, "TASK": 96.0, "LAK": 63.0}, {"member": "Mo", "note": "It lowers its site's symmetry to the point group 1. Another site or form lies close, and the other methods might prefer it. In r²SCAN, TASK and LAK it has a moment. In TASK its own states pin the Fermi level, so its carriers are a rough estimate, which is very sensitive to its bonds and the k-mesh. In TASK it mixes so much with the band that its mass is rough.", "r²SCAN": 68.0, "TASK": 60.0, "LAK": 68.0}, {"member": "In", "note": "In TASK it mixes so much with the band that its mass is rough.", "r²SCAN": 260.0, "TASK": 340.0, "LAK": 260.0}, {"member": "Sn", "note": "In r²SCAN and LAK a band edge isn't well defined. In TASK other states lie between the host's edges, so the cell's own gap is narrower.", "TASK": 250.0}, {"member": "Sb", "note": "In TASK it mixes so much with the band that its mass is rough.", "r²SCAN": 230.0, "LAK": 230.0}, {"member": "Ce", "note": "In r²SCAN, TASK and LAK it has a moment.", "r²SCAN": 65.0, "TASK": 96.0, "LAK": 67.0}, {"member": "Hf", "note": "In r²SCAN, TASK and LAK its effect on the Fermi level is uncertain.", "r²SCAN": 100.0, "TASK": 130.0, "LAK": 110.0}, {"member": "W", "note": "Another site or form lies close, and the other methods might prefer it. In r²SCAN, TASK and LAK it has a moment.", "r²SCAN": 120.0, "TASK": 150.0, "LAK": 110.0}], "agreement": {"margin": 10.0, "all methods": {"on_each_member's_sign": {"agree": 12, "disagree": 0}, "on_each_pair's_order": {"agree": 53, "disagree": 0, "too_close_to_tell": 13}}, "TASK against r²SCAN": {"on_each_member's_sign": {"agree": 11, "disagree": 0}, "on_each_pair's_order": {"agree": 44, "disagree": 0, "too_close_to_tell": 11}, "mean_difference": 25.4, "mean_absolute_difference_as_percent_of_the_mean_size": 24.9, "mean_absolute_difference_in_changes_between_members_as_percent_of_their_mean_size": 37.9}, "LAK against r²SCAN": {"on_each_member's_sign": {"agree": 12, "disagree": 0}, "on_each_pair's_order": {"agree": 54, "disagree": 0, "too_close_to_tell": 12}, "mean_difference": 0.25, "mean_absolute_difference_as_percent_of_the_mean_size": 1.8, "mean_absolute_difference_in_changes_between_members_as_percent_of_their_mean_size": 5.3}}}, {"quantity": "the gap between the cell's own filled and empty bands, at the undoped lattice, in eV", "methods_and_checks": ["Plane-wave PAW calculations in VASP 6.6.1 (our patched build) of ordered supercells with the undoped lattice, on r²SCAN's structures (with rVV10 in a layered host), with no spin–orbit coupling. Our own script unfolds their bands onto the host's. It's over the k-points that were run, and counts the dopant's own bands. It's negative where they overlap, and isn't given where the carriers are clearly free or a band is partly filled."], "members": [{"member": "Si", "note": "In r²SCAN, TASK and LAK its effect on the Fermi level is uncertain."}, {"member": "Ge", "note": "In r²SCAN, TASK and LAK other states lie between the host's edges, so the cell's own gap is narrower.", "r²SCAN": 1.438, "TASK": 2.338, "LAK": 1.545}, {"member": "Nb", "note": "In r²SCAN, TASK and LAK it has a moment."}, {"member": "Mo", "note": "It lowers its site's symmetry to the point group 1. Another site or form lies close, and the other methods might prefer it. In r²SCAN, TASK and LAK it has a moment. In TASK its own states pin the Fermi level, so its carriers are a rough estimate, which is very sensitive to its bonds and the k-mesh. In TASK it mixes so much with the band that its mass is rough."}, {"member": "In", "note": "In TASK it mixes so much with the band that its mass is rough."}, {"member": "Sn", "note": "In r²SCAN and LAK a band edge isn't well defined. In TASK other states lie between the host's edges, so the cell's own gap is narrower.", "r²SCAN": 1.375, "TASK": 2.259, "LAK": 1.48}, {"member": "Sb", "note": "In TASK it mixes so much with the band that its mass is rough."}, {"member": "Ce", "note": "In r²SCAN, TASK and LAK it has a moment."}, {"member": "Hf", "note": "In r²SCAN, TASK and LAK its effect on the Fermi level is uncertain."}, {"member": "W", "note": "Another site or form lies close, and the other methods might prefer it. In r²SCAN, TASK and LAK it has a moment."}], "agreement": {"margin": 0.01, "all methods": {"on_each_member's_sign": {"agree": 2, "disagree": 0}, "on_each_pair's_order": {"agree": 1, "disagree": 0}}, "TASK against r²SCAN": {"on_each_member's_sign": {"agree": 2, "disagree": 0}, "on_each_pair's_order": {"agree": 1, "disagree": 0}, "mean_difference": 0.892, "mean_absolute_difference_as_percent_of_the_mean_size": 63.4, "mean_absolute_difference_in_changes_between_members_as_percent_of_their_mean_size": 25.4}, "LAK against r²SCAN": {"on_each_member's_sign": {"agree": 2, "disagree": 0}, "on_each_pair's_order": {"agree": 1, "disagree": 0}, "mean_difference": 0.106, "mean_absolute_difference_as_percent_of_the_mean_size": 7.5, "mean_absolute_difference_in_changes_between_members_as_percent_of_their_mean_size": 3.2}}}]}